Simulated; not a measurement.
{"fragment": "Cl", "formula": "Cl", "face": "RhAl(110)", "about": "Part of a network of reactions for the thermal atomic layer deposition of RhAl on itself. The slab was cut from the crystal at rev-vdW-DF2's lattice (a = 2.990 Å), and is 6.4 Å thick, with its lowest 50% of atoms held and Al and Rh outermost. In rev-vdW-DF2 it had the lowest surface energy of 8 endings of 5 low-index faces that aren't polar, each in its smallest cell, at chemical potentials midway between those of the film's equilibria with its two neighbouring solids. In rev-vdW-DF2's tests of this slab with Cl, CO and an adatom, a finer k-mesh than the energies' moved an energy of adsorption by up to 0.04 eV (2.3%), a wider cell (where the site was the same) by 0.009 eV (0.5%), and more held layers by 0.06 eV (3.7%), where the percentages are of those energies' mean size.", "method": "Plane-wave PAW DFT. rev-vdW-DF2 made the structures and vibrations, from starts that learned potentials proposed, and r²SCAN+rVV10, optB88-vdW and RPBE are single points on those structures. optB88-vdW is close kin to rev-vdW-DF2, so their agreement shows little, and RPBE has no dispersion, so it binds large fragments too weakly. A star marks what is adsorbed. Each fragment is alone in its cell on a clean face, where a film that grows is crowded and rough. Energies are electronic, with no zero-point energy unless they say so. The slab is Al32Rh32, with its lowest 32 atoms held, in a cell of 1.01 nm² by 22.5 Å, with a dipole correction. Its k-mesh is 2×2 shifted for structures and 3×3 for energies, which are extrapolated from a Gaussian smearing of 0.2 eV. Each energy had a search for lower electronic states. rev-vdW-DF2's also tested for a magnet, and the other methods have spin only where it found one. Free molecules and solids were relaxed in rev-vdW-DF2 too, in cells and meshes of their own, and each method has one cutoff for them and the slab. Atoms count as bonded within 1.22 times the sum of their covalent radii plus 0.1 Å, and hollows of different stacking aren't told apart. Wavenumbers are with the slab held still, so by the reduced mass the stretch of a bond to one of its atoms is too low, by up to about half where that atom is much the lighter.", "search": "The learned potential PET-MAD relaxed 32 starts, which were made by docking it at random sites. Another learned potential relaxed 48 more starts. DFT relaxed 2 of the proposed structures.", "known_errors": ["Against 9 binding energies of H, O and small molecules on Ru, Rh and Ir, derived from measurements, the mean absolute error was 0.33 eV (29% of the mean size) in rev-vdW-DF2, 0.49 (43%) in r²SCAN+rVV10, 0.33 (29%) in optB88-vdW and 0.29 (25%) in RPBE. In rev-vdW-DF2, all of them were too strong. RPBE's error is mostly that of NH₃ and two alkanes, which it binds too weakly or not at all. In rev-vdW-DF2, 7 differences between them of over 0.2 eV (0.61 on average) were 25% off, and 100% had the right sign. So rev-vdW-DF2 missed our pass mark (0.2 eV and 25%, with differences under 50% off and 85% right in sign). Trends between faces are barely tested. No measured case had a halogen, a precursor or a large ligand, or was on Mo or a compound.", "A random 75 early fragments were searched again, about three times as hard and from another seed. In rev-vdW-DF2 that found a state over 0.1 eV lower (3% of a mean formation energy) in 6 of them, by at most 0.8 eV. The larger ones among them had had about 50 to 65 starts on PET-MAD, where later ones have 112."], "adsorption_energy_eV": {"reaction": "Cl(g) → Cl*", "unpaired_electrons_in_the_gas": 1, "rev-vdW-DF2": -3.55, "r²SCAN+rVV10": -3.69, "optB88-vdW": -3.5, "RPBE": -3.0, "range": "0.69 eV, 20% of their mean size (0.19 eV without RPBE)", "signs": "agree"}, "formation_energy_eV": {"reaction": "HCl(g) → Cl* + 0.5 H2(g)", "rev-vdW-DF2": -1.27, "r²SCAN+rVV10": -1.42, "optB88-vdW": -1.3, "RPBE": -0.8, "range": "0.62 eV, 52% of their mean size (0.15 eV without RPBE)", "signs": "agree"}, "desorption": {"about": "Whole, by detailed balance with an ideal gas, assuming that every collision sticks with no barrier, on 15 sites a nm². It may react sooner. The adsorbate's atoms vibrate harmonically on a rigid slab, with imaginary modes and those under 50 cm⁻¹ raised to that, which understates the entropy of what is loosely bound.", "°C": [200, 300, 400], "rev-vdW-DF2_zero_point_change_on_adsorbing_eV": 0.03, "free_energy_of_adsorption_at_10_Pa_eV": {"rev-vdW-DF2": [-2.56, -2.35, -2.15], "r²SCAN+rVV10": [-2.7, -2.5, -2.29], "optB88-vdW": [-2.51, -2.31, -2.1], "RPBE": [-2.01, -1.81, -1.61]}, "log10_rate_constant_per_s": {"rev-vdW-DF2": [-23.1, -16.6, -12.0], "r²SCAN+rVV10": [-24.6, -17.9, -13.1], "optB88-vdW": [-22.6, -16.2, -11.7], "RPBE": [-17.3, -11.8, -8.0], "range": [7.3, 6.1, 5.1], "range_without_RPBE": [2.0, 1.7, 1.4]}}, "in_rev-vdW-DF2": {"bonded": "Cl to 1 Al and 2 Rh", "bonds_to_the_slab_Å": {"Cl1–Al(s)": [2.34], "Cl1–Rh(s)": [2.63, 2.63]}, "bader_charge_e": -0.65, "work_function_eV": {"clean": 5.05, "with_it": 5.06}, "d_band_centre_of_the_bonded_atoms_when_clean_eV": -1.61, "largest_move_of_a_slab_atom_Å": 0.12, "wavenumbers_cm-1": "84 120 221", "structure_Å": "Cl1 0.00 0.00 1.86; Al(s) -1.19 0.84 0.03; Rh(s) -0.15 -1.67 -0.16; Rh(s) 1.53 0.70 -0.16"}, "run_times": ["a search for a fragment's poses with the learned potential PET-MAD (65 atoms): 50 s on 16 vCPUs (Intel Xeon).", "relaxations with a learned potential, and not DFT (65 atoms): 3 s on one shared H100.", "rev-vdW-DF2 relaxation of a slab, 3 runs (64 to 65 atoms): 21 to 65 s each on 16 vCPUs (AMD EPYC).", "rev-vdW-DF2 single point on a slab, with a search for lower electronic states, 3 runs (64 to 65 atoms): 12 to 150 s each on 16 vCPUs (AMD EPYC).", "r²SCAN+rVV10 single point on a slab, with a search for lower electronic states, 2 runs (64 to 65 atoms): 55 to 72 s each on 16 vCPUs (AMD EPYC).", "optB88-vdW single point on a slab, with a search for lower electronic states, 2 runs (64 to 65 atoms): 19 to 37 s each on 16 vCPUs (AMD EPYC).", "RPBE single point on a slab, with a search for lower electronic states, 2 runs (64 to 65 atoms): 16 to 51 s each on 16 vCPUs (AMD EPYC, Intel Xeon).", "rev-vdW-DF2 force constants of an adsorbate by finite differences in the DFT code (65 atoms): 129 s on 16 vCPUs (Intel Xeon)."]}